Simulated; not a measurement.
{"formula": "CoRuSn4", "space_group": "I422", "property": "magnetic moments under pressure", "method": {"name": "r²SCAN, from cells of slightly less and more volume with the shape and atoms relaxed, at 0 K", "program": "dft", "known_error": "In our tests of r²SCAN on three strongly magnetic metals, the net moment's fall with pressure was within 12% of the measured one in two of them, but three times too small in YFe₂, and in 29 crystals whose d ln m/d ln V was 1 or more, another meta-GGA found no magnetic order in half, and typically differed by a factor of two in the rest."}, "notes": ["The values leave out spin–orbit coupling.", "The remaining notes are on the crystal's structure and ground state.", "r²SCAN puts the magnetic metals Cr, Fe and Co too low in energy beside many of their compounds, so one that has been made can seem unstable, most of all where that element is among its competing phases. r²SCAN puts grey tin, the reference for Sn, about 0.1 eV per atom too far below white tin, the metal (against the real difference in Mehl et al., arXiv:2010.07168). So a metal's formation energy can be about 0.1 eV too high for each Sn atom, as our fit to measured intermetallics also finds, with a wide scatter. That changes its energy above the hull only where elemental Sn is a competing phase.", "r²SCAN can give a metal moments that are too large, or that the real one lacks, and can choose the wrong order."], "values": {"log_moment_slope_with_log_volume": 1.77, "hydrostatic_bulk_modulus_GPa": 113}, "structure": {"cell": {"a": 6.48, "c": 5.465}, "sites": [["Co", "2a", 0, 0, 0], ["Ru", "2b", 0, 0, 0.5], ["Sn", "8j", 0.1619, 0.6619, 0.25]], "relaxed_in": "r²SCAN", "starting_structure": "a calculated one, made by putting other elements into a structure from the Materials Project or the Crystallography Open Database and relaxing it with the learned potential PET-OMat"}, "ground_state": {"method": "r²SCAN", "program": "dft", "energy_above_hull_meV_per_atom": 86, "magnetic_order": "antiferromagnetic"}, "notes_on_the_results": {"notes": ["With 2% less and more volume (steps of 0.02 in ln V), and the shape and atoms relaxed, in the same magnetic order, the pressure changes by +2.37 and −2.14 GPa, which is a bulk modulus of 113 GPa. Each 1% of volume changes a by 0.34% and c by 0.33%.", "The integral of the spin density's size, which is 0.32 μB per atom, changes by −3.61% when squeezed and by +3.47% when stretched, so d ln m/d ln V is 1.77."]}, "run_times": {"this_property": ["r²SCAN relaxation in a fixed cell, 6 runs (12 atoms, 384 k-points, spin-polarised): from 27 s (1 step) to 58 s (3 steps) on 16 vCPUs (AMD EPYC), summing to 4.3 min."]}}